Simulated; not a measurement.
{"title": "Selective deposition: MoCp₂H₂ [bis(cyclopentadienyl)dihydridomolybdenum] on a layer of the inhibitor AcOH [acetic acid] on amorphous Si₃N₄ with 4.3 NH₂ and 4.3 NH per nm²", "layer": {"each_molecule_binds_by": "AcOH + NH₂* → C₂H₃O₂* + NH₃", "molecules_in_the_full_cell": 5, "molecules_per_nm2": 4.3, "note": "The layer is taken as given here, whether or not it would form and last at a process's temperature."}, "notation": "A star marks what is bound to the surface, and an inhibitor's group is written as its formula in square brackets.", "series": [{"series": "Selective deposition: MoCp₂H₂ [bis(cyclopentadienyl)dihydridomolybdenum] on a layer of AcOH [acetic acid] on each surface", "what_changes": "the surface"}, {"series": "Selective deposition: each precursor on a layer of AcOH [acetic acid] on amorphous Si₃N₄ with 4.3 NH₂ and 4.3 NH per nm²", "what_changes": "the precursor"}, {"series": "Selective deposition: MoCp₂H₂ [bis(cyclopentadienyl)dihydridomolybdenum] on a layer of each inhibitor on amorphous Si₃N₄ with 4.3 NH₂ and 4.3 NH per nm²", "what_changes": "the inhibitor"}], "method": {"slab": "The slab was cut from a glass that learned NEP potentials quenched from the melt, and that r²SCAN+rVV10 relaxed to zero stress. Its lower part is held, and the cut bonds there are capped with H. The learned PET-MAD-S 1.6 annealed both the glass and the slab's top, and r²SCAN+rVV10 then chose among several forms. Learned potentials proposed the layer's packing. For this record DFT relaxed all but the 39 held atoms of the slab's 125 (Si₃₁C₁₀H₃₃N₄₁O₁₀), in a periodic cell of 10.73 by 10.87 Å at 87° (1.16 nm²) that is 27.5 Å high. Those atoms and that height are the full layer's.", "dft": "Plane-wave PAW DFT, with a cutoff of 540 eV (around which the plane waves fade out), the Γ point alone, Gaussian smearing of 0.01 eV and a dipole correction. Each gas is one molecule in a box, at the same cutoff. Structures were converged on r²SCAN+rVV10's own forces, to 0.05 eV/Å, or at worst 0.1, unless a doubt says otherwise, by our optimiser, in which a learned potential only chooses the next point. Each energy is then a single point with a search for lower electronic states, magnetic ones included. The values in HSE06-D3(BJ), optB88-vdW, rev-vdW-DF2 and ωB97M-V are such single points on r²SCAN+rVV10's structures, and not those methods' own minima or saddles.", "search": "The structures were proposed by the potential PET-MAD (PET-MAD-S 1.6, learned from r²SCAN without spin), with D3(BJ) added. For binding, the whole precursor was dropped on the layer from up to 32 starts, and the lowest were briefly annealed with the layer. A reaction's own start counts as bound too, unless the potential's way in to it has a hump that would hinder it. A lower start behind such a hump is noted, or listed as a reaction if it binds by over 1.8 eV. Each search's energies count from the lowest, in DFT, of a few forms of the layer alone, among them any lower one that it had itself made. These reactions were searched, unless a note says otherwise: the sort that is fastest on the clean face and up to two others, at the roomiest places that the layer leaves, and the likeliest of a few sorts of attack on the inhibitor. For each, the precursor was lowered into the layer from up to 32 starts, held with its bonds half made, and annealed. The lowest structures were climbed to saddles, or scanned along those bonds. Where the top was low, the precursor was also drawn back out by stages, to look for a higher point on its way in. DFT then converged the best path's top and its products, but didn't follow the path between them. A saddle has a negative curvature in DFT along the reacting bonds, and may have soft unstable motions besides. Where none was reached, the top is a structure that springs held, without the springs' energy, which can lie above or below the true saddle. Where the way in has a top too, the values are for the one whose free energy at 500 K is estimated to be higher, and each rate takes whichever is higher by its own method and temperature. A second learned potential also annealed some of the best structures, and its structure is used where DFT found that clearly lower. A lower pose or path, or another reaction altogether, may exist.", "warnings": "The optimiser's points go through the program's interface for dynamics, which can warn of a trajectory's energy whenever the search jumps to an unrelated structure. A real change of electronic state at a given structure shows against its single point, and is then listed as a doubt.", "states": "All of these are r²SCAN+rVV10's, unless a key names another method. An atom's number is its place in the cell, and a bonded neighbour is any atom within about 1.3 times the sum of the covalent radii, which at a saddle can be a mere contact. Energies count from the surface before the step, with any arriving gas far away. A slab's gap and edges are those of the whole thin slab at its k-points, surface states and underside included, so they aren't the material's own. The dipole is the whole cell's, and is positive where its positive end is on top. The room above a site is the mean distance to the inhibitors' nearest heavy atom from points 1.5, 3 and 4.5 Å above it, each counted up to 6 Å. Positions are those of the precursor and the atoms that hold it, with the vacuum along +z.", "rates": "Rates are by transition-state theory, from each named method's energies on r²SCAN+rVV10's structures, with a value for each temperature. The spread is the range of the methods' logarithms. rev-vdW-DF2 and optB88-vdW are close kin, so their agreement shows little. Gases are ideal, with their translation, rigid rotation, symmetry number and spin. Estimated vibrations come from a rule of ours, which turns a gas's rigid motions into soft vibrations and is fitted to calculated ones, so their prefactors are only typical ones. On 919 calculated states, most of them outside that fit, it misses the free energy's thermal part by 12% on average (about 13-fold in a rate at 280 °C), and by far more with bulky ligands, so it's shifted to match a like calculated state where there is one. For a bulky precursor that is bonded or reacting on an insulator's layer, that shift instead comes from fits of ours to how tightly its structure is held, made on about 4,000 calculated states. With each face left out in turn, they miss those states' thermal part by 5% on average (about threefold in a rate at 250 °C). They're less sure in the most crowded states, and at a top that is no saddle. Every site is taken to cover 0.2 nm², to match the calculated one, to ignore its neighbours and to trap each molecule that strikes it while it's empty. Desorption follows from that by detailed balance. “At once” marks a constant over kT/h, about 10¹³ s⁻¹, where this theory fails and no spread is given. A reaction's rate is how fast an unreacted site is converted for good, if that were its only reaction. A product can fall back until its by-product leaves, or until a further step uses it up, which is assumed to take a second. Only the time that a site spends unreacted is counted, so a rate can exceed that step's. The rate includes the wait for a molecule, so it can't exceed the collisions, and methods that all reach that limit may still differ on the barrier. Tunnelling, other conformers and a weakly bound molecule's free gliding are left out, so the spread isn't the whole error. These are single steps on an ideal face, and not rates of growth."}, "known_errors": ["This method's transition states missed our check against measurements: r²SCAN+rVV10 put 18 of 19, mostly of small molecules on silicon and metals, lower against the gas than experiments do, and was off by 0.38 eV on average (76% of their mean size, or 3.7 decades in a rate at 250 °C), and rev-vdW-DF2 by 0.30 eV (59%). A second check judged r²SCAN+rVV10's mean errors by pass marks that we fixed beforehand. Its measurements are mostly of small molecules, and its desorptions mostly of weakly bound ones, near 200 K. The 55 free-energy barriers to desorption from metals were 22% off, mostly too high, which passes, but is no better than guessing one value for all (rev-vdW-DF2 was 30% off, mostly too low, and misses). Without Au and Ag r²SCAN+rVV10's error is 32%, which would miss. The 31 on bare oxides and graphite were 18% off, which passes (rev-vdW-DF2 was 29% off, and misses). The 20 prefactors of desorption were 1.5 decades off, mostly too high, which only just passes, but is no better than guessing one value for all. The 16 free-energy barriers to a first reaction on metals were 26% off, mostly too low, which misses (rev-vdW-DF2 was 26% off, mostly too low, and misses). The 14 free-energy barriers to a layer's decomposition on metals were 51% off, mostly too high, which misses, and is no better than guessing one value for all (rev-vdW-DF2 was 50% off, and misses). The worst was four times too high, in a perfect layer that left its fragments no free site, and 3 more layers gave no value. The 10 chances that a precursor reacts at a collision were 4.2 decades off, too high in 8, which misses, and is no better than guessing one value for all (rev-vdW-DF2 was 4.0 decades off, too high in 8, and misses). About half of those references are our estimates from the dose that saturates a face, whereas the calculation is for its best site. The 12 chances that H₂ or CH₄ reacts at a collision with a metal were 1.6 decades off, too high in 12, which passes (rev-vdW-DF2 was 1.0 decades off, too high in 10, and passes). The 43 full layers' densities were 27% off, which misses. On metals the outcome was right for 42 of 43 molecules that react on heating, and 18 of 27 that leave whole, which misses. Another 5 of its slowest cases hadn't ended. No rate was checked for a precursor of Mo, Ru or Hf, on a native oxide, or for any precursor on a layer.", "The layer is one packing in a small periodic cell, on an ideal slab, and a missing molecule repeats in every cell. A real layer has a range of gaps, and boundaries and dirt, and can spread aside to make room. A co-reactant can also change it, as by hydrolysing a silane's remaining ligands. So these numbers don't say whether a real film grows. No barrier in a layer has been checked against a measurement.", "Forty cases on layers were searched again, from another seed and with twice the effort. In r²SCAN+rVV10, 76 bound states moved by 0.06 eV on average (5% of the binding), and three were lower by 0.2 to 0.9 eV. 126 reactions' tops moved by 0.15 eV (13% of their mean distance from the gas's level): 12 were lower by 0.2 to 1.3 eV, and 14 higher by 0.2 to 1.0. So the fastest rate at 250 °C moved over a hundredfold on 17 of 75 faces. Both searches share their potentials and their rules for sites, and can miss the same path.", "Outside the rates, energies are electronic ones, extrapolated to no smearing, with no zero-point, thermal or entropy terms and no spin–orbit coupling. They hold for this slab and coverage, and the slab's size wasn't varied for this case.", "These are calculated steps on ideal slabs, and no forecast of whether or where a film grows, even where the methods agree. A rule that we built on such steps called 22 of 50 published cases of selective deposition rightly (44%), where always saying “no selectivity” gets 25.", "The Si₃N₄ slab isn't in its lowest form. The values here count from the slab as it was prepared, unless they say otherwise."], "doubts": ["This is one patch of 1.2 nm² of one glass, whose sites differ from each other and from other patches'. Its top has tetrahedra that share an edge, which may be unusually reactive."], "on_the_full_layer": {"the_layer_alone": {"room_above_the_roomiest_site_Å": 3.1, "gap_eV": {"r²SCAN+rVV10": 3.98, "HSE06-D3(BJ)": 4.91}, "band_edges_from_the_vacuum_eV": {"r²SCAN+rVV10": {"highest_filled": -5.24, "lowest_empty": -1.26}, "HSE06-D3(BJ)": {"highest_filled": -5.87, "lowest_empty": -0.96}}, "dipole_e_Å": 0.0}, "binding": {"value": {"quantity": "adsorption energy of the whole precursor, which is negative where it binds", "eV": {"r²SCAN+rVV10": -0.84, "HSE06-D3(BJ)": -0.91, "optB88-vdW": -1.03, "rev-vdW-DF2": -0.75}, "agreement": "The slab's 4 methods with dispersion agree on the sign, and span 0.28 eV, or 33% of r²SCAN+rVV10's value."}, "held_by": "no bond or hydrogen bond, going by distances", "shortest_distances_Å": {"its H to an inhibitor's O": 2.33}, "height_of_its_Mo_above_the_undisturbed_layer's_highest_heavy_atom_Å": 1.6, "bader_charge_of_the_bound_molecule_e": 0.01}, "reactions": [{"sort": "exchange of its C₅H₅ with the face's N–H", "equation": "N–H* + MoCp₂H₂ → N–MoH₂(C₅H₅)* + CpH, where the product has changes beyond this equation (1 H parted from the Mo and 1 more C–H bond formed)"}, {"sort": "exchange of its H with the face's N–H", "equation": "N–H* + MoCp₂H₂ → N–MoH(C₅H₅)₂* + H₂"}, {"sort": "an attack at the O that anchors the inhibitor, with a ligand going to the face's Si", "equation": "[C₂H₃O₂]* + MoCp₂H₂ → H* + [C₂H₃O₂]MoH(C₅H₅)₂", "outcome": "DFT converged a saddle. On the way in between the inhibitors, the potential found no hump that lay above both its own top of the reaction and a level 1.1 eV under the gas.", "doubts": ["Some of these results are doubtful; see the notes after them."], "values": [{"quantity": "energy of the saddle, from the layer and the gas apart", "eV": {"r²SCAN+rVV10": 2.36, "HSE06-D3(BJ)": 2.37, "optB88-vdW": 2.12, "rev-vdW-DF2": 2.45}, "agreement": "The slab's 4 methods with dispersion agree on the sign, and span 0.33 eV, or 14% of r²SCAN+rVV10's value."}, {"quantity": "barrier, from the bound precursor to the saddle", "eV": {"r²SCAN+rVV10": 3.2, "HSE06-D3(BJ)": 3.28, "optB88-vdW": 3.16, "rev-vdW-DF2": 3.19}, "agreement": "The slab's 4 methods with dispersion span 0.12 eV, or 4% of r²SCAN+rVV10's value."}, {"quantity": "reaction energy with all the products on the surface, from the layer and the gas apart", "eV": {"r²SCAN+rVV10": 0.75, "HSE06-D3(BJ)": 0.79, "optB88-vdW": 0.44, "rev-vdW-DF2": 0.78}, "agreement": "The slab's 4 methods with dispersion agree on the sign, and span 0.35 eV, or 47% of r²SCAN+rVV10's value."}, {"quantity": "reaction energy with its last product in the gas, from the layer and the gas apart", "eV": {"r²SCAN+rVV10": 1.16, "HSE06-D3(BJ)": 1.29, "optB88-vdW": 1.07, "rev-vdW-DF2": 1.03}, "agreement": "The slab's 4 methods with dispersion agree on the sign, and span 0.26 eV, or 22% of r²SCAN+rVV10's value."}], "states": [{"state": "the reaction's top", "energy_eV": 2.36, "lengths_Å": {"Mo126–O100": 2.75, "H147–Si64": 1.52, "Mo126–H147": 2.44, "O100–Si64": 2.04}, "height_of_its_Mo_above_the_undisturbed_layer's_highest_heavy_atom_Å": -0.5, "bonded_neighbours_Å": {"Si64": "H147 1.52, N65 1.71, N55 1.76, N43 1.77, O100 2.04", "O100": "C99 1.30, Si64 2.04", "Mo126": "H148 1.68, 10 C at 2.22 to 2.37", "H147": "Si64 1.52"}, "bader_charges_e": {"Si64": 3.13, "O100": -1.34, "Mo126": 1.46, "H147": -0.68}, "gap_eV": {"r²SCAN+rVV10": 1.56, "HSE06-D3(BJ)": 2.54}, "dipole_e_Å": 0.6}, {"state": "the products on the surface", "energy_eV": 0.75, "lengths_Å": {"Mo126–O100": 2.11, "H147–Si64": 1.47, "Mo126–H147": 3.82, "O100–Si64": 4.76}, "height_of_its_Mo_above_the_undisturbed_layer's_highest_heavy_atom_Å": 0.8, "bonded_neighbours_Å": {"Si64": "H147 1.47, N65 1.69, N43 1.71, N55 1.72", "O100": "C99 1.30, Mo126 2.11", "Mo126": "H148 1.68, O100 2.11, 10 C at 2.21 to 2.39", "H147": "Si64 1.47"}, "bader_charges_e": {"Si64": 3.13, "O100": -1.25, "Mo126": 1.55, "H147": -0.71}, "gap_eV": {"r²SCAN+rVV10": 2.59, "HSE06-D3(BJ)": 3.58}, "dipole_e_Å": -0.05}, {"state": "the surface without what leaves", "energy_eV": 1.16, "lengths_Å": {"H147–Si64": 1.48}, "bonded_neighbours_Å": {"Si64": "H147 1.48, N43 1.69, N65 1.69, N55 1.72", "H147": "Si64 1.48"}, "bader_charges_e": {"Si64": 3.14, "H147": -0.72}, "gap_eV": {"r²SCAN+rVV10": 3.96, "HSE06-D3(BJ)": 4.89}, "dipole_e_Å": -0.06}], "notes_on_the_results": {"doubts": ["The surface without what leaves was built afresh from the undisturbed layer, which gave a lower form than the search's own. No path to that form was searched."]}}], "rates": {"celsius": [150, 250, 350], "gas_pressure_Pa": 10, "log10_collisions_with_a_site_per_second": [4.2, 4.2, 4.1], "the_whole_molecule": {"vibrations": "estimated", "entropy_of_adsorption_J_per_mol_K_at_250_C_and_1_bar": -174, "desorption": {"log10_prefactor_per_second_at_250_C": 17.0, "arrhenius_activation_energy_eV_at_250_C": {"r²SCAN+rVV10": 0.72, "rev-vdW-DF2": 0.64, "optB88-vdW": 0.92, "HSE06-D3(BJ)": 0.79}, "log10_rate_constant_per_second": {"r²SCAN+rVV10": [8.4, 10.1, 11.2], "rev-vdW-DF2": [9.4, 10.9, 11.9], "optB88-vdW": [6.0, 8.2, 9.6], "HSE06-D3(BJ)": [7.6, 9.4, 10.6], "spread": [3.4, 2.7, 2.3]}}, "log10_share_of_sites_taken_if_it_did_not_react": {"r²SCAN+rVV10": [-4.2, -5.9, -7.0], "rev-vdW-DF2": [-5.2, -6.7, -7.7], "optB88-vdW": [-1.8, -4.0, -5.4], "HSE06-D3(BJ)": [-3.3, -5.2, -6.5], "spread": [3.4, 2.7, 2.3]}}, "reactions": [{"equation": "N–H* + MoCp₂H₂ → N–MoH₂(C₅H₅)* + CpH, where the product has changes beyond this equation (1 H parted from the Mo and 1 more C–H bond formed)"}, {"equation": "N–H* + MoCp₂H₂ → N–MoH(C₅H₅)₂* + H₂"}, {"equation": "[C₂H₃O₂]* + MoCp₂H₂ → H* + [C₂H₃O₂]MoH(C₅H₅)₂, where the inhibitor's group is in square brackets", "vibrations": "estimated", "over_its_transition_state_from_the_bound_molecule": {"log10_prefactor_per_second_at_250_C": 10.8, "log10_rate_constant_per_second": {"r²SCAN+rVV10": [-27.2, -20.0, -15.0], "rev-vdW-DF2": [-27.2, -19.9, -15.0], "optB88-vdW": [-26.7, -19.6, -14.7], "HSE06-D3(BJ)": [-28.2, -20.7, -15.6], "spread": [1.5, 1.1, 0.9]}}, "log10_rate_per_site_per_second_if_it_were_the_only_reaction": {"r²SCAN+rVV10": [-31.4, -25.9, -22.0], "rev-vdW-DF2": [-32.4, -26.7, -22.7], "optB88-vdW": [-28.6, -23.6, -20.1], "HSE06-D3(BJ)": [-31.5, -25.9, -22.1], "spread": [3.8, 3.1, 2.6]}}]}}, "on_the_layer_with_one_molecule_missing": {"the_layer_alone": {"room_above_the_roomiest_site_Å": 3.6, "gap_eV": {"r²SCAN+rVV10": 4.02, "HSE06-D3(BJ)": 4.93}, "band_edges_from_the_vacuum_eV": {"r²SCAN+rVV10": {"highest_filled": -5.16, "lowest_empty": -1.15}, "HSE06-D3(BJ)": {"highest_filled": -5.79, "lowest_empty": -0.87}}, "dipole_e_Å": 0.08}, "binding": {"value": {"quantity": "adsorption energy of the whole precursor, which is negative where it binds", "eV": {"r²SCAN+rVV10": -0.87, "HSE06-D3(BJ)": -0.91, "optB88-vdW": -1.04, "rev-vdW-DF2": -0.76, "ωB97M-V": -1.01}, "agreement": "The slab's 5 methods with dispersion agree on the sign, and span 0.28 eV, or 32% of r²SCAN+rVV10's value."}, "held_by": "no bond or hydrogen bond, going by distances", "shortest_distances_Å": {"its H to an inhibitor's O": 2.46}, "height_of_its_Mo_above_the_undisturbed_layer's_highest_heavy_atom_Å": 0.9, "bader_charge_of_the_bound_molecule_e": 0.02}, "reactions": [{"sort": "exchange of its C₅H₅ with the face's N–H", "equation": "N–H* + MoCp₂H₂ → N–MoH₂(C₅H₅)* + CpH", "outcome": "DFT converged a saddle, which in the learned potential leads from the whole precursor to the products. On the way in between the inhibitors, the potential found no hump that lay above both its own top of the reaction and a level 1.1 eV under the gas.", "values": [{"quantity": "energy of the saddle, from the layer and the gas apart", "eV": {"r²SCAN+rVV10": 2.69, "HSE06-D3(BJ)": 2.84, "optB88-vdW": 2.43, "rev-vdW-DF2": 2.74, "ωB97M-V": 2.99}, "agreement": "The slab's 5 methods with dispersion agree on the sign, and span 0.56 eV, or 21% of r²SCAN+rVV10's value."}, {"quantity": "barrier, from the bound precursor to the saddle", "eV": {"r²SCAN+rVV10": 3.56, "HSE06-D3(BJ)": 3.75, "optB88-vdW": 3.47, "rev-vdW-DF2": 3.5, "ωB97M-V": 4.0}, "agreement": "The slab's 5 methods with dispersion span 0.53 eV, or 15% of r²SCAN+rVV10's value."}, {"quantity": "that top less the same reaction's on the clean face, each from its own reactants apart, in its own cell and at its own best site, which needn't be the same one", "eV": {"r²SCAN+rVV10": 1.29, "HSE06-D3(BJ)": 1.42, "optB88-vdW": 1.31, "rev-vdW-DF2": 1.38, "ωB97M-V": 1.2}, "agreement": "The slab's 5 methods with dispersion agree on the sign, and span 0.22 eV, or 17% of r²SCAN+rVV10's value."}, {"quantity": "reaction energy with all the products on the surface, from the layer and the gas apart", "eV": {"r²SCAN+rVV10": 2.01, "HSE06-D3(BJ)": 2.1, "optB88-vdW": 1.65, "rev-vdW-DF2": 2.08, "ωB97M-V": 2.08}, "agreement": "The slab's 5 methods with dispersion agree on the sign, and span 0.45 eV, or 22% of r²SCAN+rVV10's value."}, {"quantity": "reaction energy with its last product in the gas, from the layer and the gas apart", "eV": {"r²SCAN+rVV10": 2.38, "HSE06-D3(BJ)": 2.39, "optB88-vdW": 2.09, "rev-vdW-DF2": 2.37, "ωB97M-V": 2.37}, "agreement": "The slab's 5 methods with dispersion agree on the sign, and span 0.30 eV, or 13% of r²SCAN+rVV10's value."}], "states": [{"state": "the reaction's top", "energy_eV": 2.69, "lengths_Å": {"H92–C133": 1.33, "Mo122–N91": 2.33, "N91–H92": 1.36, "Mo122–C133": 3.05, "Mo122–C134": 2.39, "Mo122–C135": 2.22, "Mo122–C136": 2.61, "Mo122–C137": 3.11}, "height_of_its_Mo_above_the_undisturbed_layer's_highest_heavy_atom_Å": -0.5, "bonded_neighbours_Å": {"N91": "H93 1.02, Si61 1.74, Mo122 2.33", "H92": "C133 1.33", "Mo122": "H144 1.64, H143 1.66, 8 C at 2.22 to 2.61, N91 2.33", "C133": "H138 1.09, H92 1.33, C137 1.43, C134 1.48"}, "bader_charges_e": {"N91": -1.66, "H92": 0.3, "Mo122": 1.42, "C133": -0.15}, "gap_eV": {"r²SCAN+rVV10": 1.95, "HSE06-D3(BJ)": 2.87}, "dipole_e_Å": 0.06}, {"state": "the products on the surface", "energy_eV": 2.01, "lengths_Å": {"H92–C133": 1.14, "Mo122–N91": 2.04, "N91–H92": 2.65, "Mo122–C133": 2.87, "Mo122–C134": 2.9, "Mo122–C135": 3.88, "Mo122–C136": 4.39, "Mo122–C137": 3.94}, "height_of_its_Mo_above_the_undisturbed_layer's_highest_heavy_atom_Å": -0.9, "bonded_neighbours_Å": {"N91": "H93 1.02, Si61 1.73, Mo122 2.04", "H92": "C133 1.14, Mo122 2.12", "Mo122": "H144 1.64, H143 1.67, H92 2.12, N91 2.04, C126 2.22, C127 2.22, C123 2.29, C125 2.31, C124 2.37", "C133": "H138 1.10, H92 1.14, C137 1.49, C134 1.50"}, "bader_charges_e": {"N91": -1.66, "H92": -0.02, "Mo122": 1.46, "C133": -0.04}, "gap_eV": {"r²SCAN+rVV10": 2.22, "HSE06-D3(BJ)": 3.14}, "dipole_e_Å": 0.11}, {"state": "the surface without what leaves", "energy_eV": 2.38, "lengths_Å": {"Mo122–N91": 2.05}, "height_of_its_Mo_above_the_undisturbed_layer's_highest_heavy_atom_Å": -0.9, "bonded_neighbours_Å": {"N91": "H93 1.02, Si61 1.72, Mo122 2.05", "Mo122": "H143 1.67, H144 1.68, N91 2.05, C127 2.21, C123 2.22, C126 2.23, C125 2.39, C124 2.40, O110 2.34"}, "bader_charges_e": {"N91": -1.71, "Mo122": 1.52}, "gap_eV": {"r²SCAN+rVV10": 1.99, "HSE06-D3(BJ)": 3.07}, "dipole_e_Å": 0.11}]}, {"sort": "exchange of its H with the face's N–H", "equation": "N–H* + MoCp₂H₂ → N–MoH(C₅H₅)₂* + H₂"}, {"sort": "an attack at the O that anchors the inhibitor, with a ligand going to the face's Si", "equation": "[C₂H₃O₂]* + MoCp₂H₂ → H* + [C₂H₃O₂]MoH(C₅H₅)₂", "outcome": "It was proposed on the full layer, and DFT began from that layer's structures less the missing molecule, since the search here had found nothing as low. DFT converged a saddle.", "doubts": ["Its way in between the inhibitors wasn't followed all the way from the gas, and may have a higher point.", "Some of these results are doubtful; see the notes after them."], "values": [{"quantity": "energy of the saddle, from the layer and the gas apart", "eV": {"r²SCAN+rVV10": 2.26, "HSE06-D3(BJ)": 2.21, "optB88-vdW": 2.0, "rev-vdW-DF2": 2.31, "ωB97M-V": 2.15}, "agreement": "The slab's 5 methods with dispersion agree on the sign, and span 0.31 eV, or 14% of r²SCAN+rVV10's value."}, {"quantity": "barrier, from the bound precursor to the saddle", "eV": {"r²SCAN+rVV10": 3.13, "HSE06-D3(BJ)": 3.12, "optB88-vdW": 3.05, "rev-vdW-DF2": 3.08, "ωB97M-V": 3.16}, "agreement": "The slab's 5 methods with dispersion span 0.11 eV, or 4% of r²SCAN+rVV10's value."}, {"quantity": "reaction energy with all the products on the surface, from the layer and the gas apart", "eV": {"r²SCAN+rVV10": 0.42, "HSE06-D3(BJ)": 0.46, "optB88-vdW": 0.15, "rev-vdW-DF2": 0.49, "ωB97M-V": 0.37}, "agreement": "The slab's 5 methods with dispersion agree on the sign, and span 0.34 eV, or 81% of r²SCAN+rVV10's value."}, {"quantity": "reaction energy with its last product in the gas, from the layer and the gas apart", "eV": {"r²SCAN+rVV10": 1.08, "HSE06-D3(BJ)": 1.23, "optB88-vdW": 1.01, "rev-vdW-DF2": 0.98, "ωB97M-V": 1.2}, "agreement": "The slab's 5 methods with dispersion agree on the sign, and span 0.25 eV, or 23% of r²SCAN+rVV10's value."}], "states": [{"state": "the reaction's top", "energy_eV": 2.26, "lengths_Å": {"Mo122–O103": 2.71, "H143–Si64": 1.53, "Mo122–H143": 2.4, "O103–Si64": 2.03}, "height_of_its_Mo_above_the_undisturbed_layer's_highest_heavy_atom_Å": -0.5, "bonded_neighbours_Å": {"Si64": "H143 1.53, N65 1.71, N55 1.77, N43 1.77, O103 2.03", "O103": "C102 1.31, Si64 2.03", "Mo122": "H144 1.66, 10 C at 2.22 to 2.38", "H143": "Si64 1.53"}, "bader_charges_e": {"Si64": 3.14, "O103": -1.34, "Mo122": 1.46, "H143": -0.68}, "gap_eV": {"r²SCAN+rVV10": 1.54, "HSE06-D3(BJ)": 2.51}, "dipole_e_Å": 0.73}, {"state": "the products on the surface", "energy_eV": 0.42, "lengths_Å": {"Mo122–O103": 2.12, "H143–Si64": 1.48, "Mo122–H143": 4.0, "O103–Si64": 4.39}, "height_of_its_Mo_above_the_undisturbed_layer's_highest_heavy_atom_Å": 0.7, "bonded_neighbours_Å": {"Si64": "H143 1.48, N65 1.69, N43 1.70, N55 1.72", "O103": "C102 1.29, Mo122 2.12", "Mo122": "H144 1.67, O103 2.12, 10 C at 2.23 to 2.39", "H143": "Si64 1.48"}, "bader_charges_e": {"Si64": 3.14, "O103": -1.23, "Mo122": 1.55, "H143": -0.71}, "gap_eV": {"r²SCAN+rVV10": 2.65, "HSE06-D3(BJ)": 3.67}, "dipole_e_Å": 0.12}, {"state": "the surface without what leaves", "energy_eV": 1.08, "lengths_Å": {"H143–Si64": 1.48}, "bonded_neighbours_Å": {"Si64": "H143 1.48, N65 1.69, N43 1.69, N55 1.72", "H143": "Si64 1.48"}, "bader_charges_e": {"Si64": 3.14, "H143": -0.72}, "gap_eV": {"r²SCAN+rVV10": 4.04, "HSE06-D3(BJ)": 4.93}, "dipole_e_Å": 0.12}], "positions_Å": {"the reaction's top": "N43 6.85 7.69 11.23; N55 9.05 8.75 12.03; Si64 7.88 7.58 12.67; N65 8.77 6.13 12.59; C102 5.83 5.70 13.89; O103 6.40 6.88 13.87; Mo122 7.16 7.98 16.22; C123 8.45 7.14 17.83; C124 8.71 6.30 16.69; C125 9.30 7.10 15.69; C126 9.43 8.43 16.16; C127 8.92 8.45 17.49; H128 8.07 6.81 18.78; H129 8.50 5.25 16.61; H130 9.55 6.74 14.70; H131 9.90 9.23 15.61; H132 8.95 9.30 18.16; C133 6.47 9.88 17.20; C134 6.03 9.92 15.85; C135 5.07 8.88 15.69; C136 4.90 8.21 16.92; C137 5.79 8.80 17.86; H138 7.16 10.57 17.66; H139 6.31 10.64 15.09; H140 4.62 8.61 14.75; H141 4.23 7.39 17.10; H142 5.90 8.51 18.90; H143 7.76 8.43 13.95; H144 6.41 6.51 16.45"}, "notes_on_the_results": {"doubts": ["Its saddle wasn't followed down to the reactants and the products.", "The surface without what leaves was built afresh from the undisturbed layer, which gave a lower form than the search's own. No path to that form was searched."]}}, {"sort": "exchange of its H with the face's N–H, at another place", "equation": "N–H* + MoCp₂H₂ → N–MoH(C₅H₅)₂* + H₂"}], "rates": {"celsius": [150, 250, 350], "gas_pressure_Pa": 10, "log10_collisions_with_a_site_per_second": [4.2, 4.2, 4.1], "the_whole_molecule": {"vibrations": "estimated", "entropy_of_adsorption_J_per_mol_K_at_250_C_and_1_bar": -174, "desorption": {"log10_prefactor_per_second_at_250_C": 17.0, "arrhenius_activation_energy_eV_at_250_C": {"r²SCAN+rVV10": 0.76, "rev-vdW-DF2": 0.65, "optB88-vdW": 0.93, "HSE06-D3(BJ)": 0.8, "ωB97M-V": 0.9}, "log10_rate_constant_per_second": {"r²SCAN+rVV10": [8.0, 9.7, 10.9], "rev-vdW-DF2": [9.3, 10.8, 11.8], "optB88-vdW": [5.9, 8.1, 9.5], "HSE06-D3(BJ)": [7.5, 9.3, 10.5], "ωB97M-V": [6.3, 8.4, 9.8], "spread": [3.4, 2.7, 2.3]}}, "log10_share_of_sites_taken_if_it_did_not_react": {"r²SCAN+rVV10": [-3.8, -5.6, -6.7], "rev-vdW-DF2": [-5.1, -6.6, -7.6], "optB88-vdW": [-1.7, -3.9, -5.4], "HSE06-D3(BJ)": [-3.2, -5.1, -6.4], "ωB97M-V": [-2.1, -4.2, -5.6], "spread": [3.4, 2.7, 2.2]}}, "reactions": [{"equation": "N–H* + MoCp₂H₂ → N–MoH₂(C₅H₅)* + CpH", "vibrations": "estimated", "over_its_transition_state_from_the_bound_molecule": {"log10_prefactor_per_second_at_250_C": 11.3, "log10_rate_constant_per_second": {"r²SCAN+rVV10": [-29.7, -21.8, -16.5], "rev-vdW-DF2": [-29.0, -21.3, -16.0], "optB88-vdW": [-28.6, -21.0, -15.8], "HSE06-D3(BJ)": [-32.0, -23.7, -18.1], "ωB97M-V": [-34.9, -26.1, -20.1], "spread": [6.3, 5.1, 4.3]}}, "log10_rate_per_site_per_second_if_it_were_the_only_reaction": {"r²SCAN+rVV10": [-33.4, -27.4, -23.3], "rev-vdW-DF2": [-34.0, -27.9, -23.7], "optB88-vdW": [-30.4, -24.9, -21.2], "HSE06-D3(BJ)": [-35.2, -28.8, -24.5], "ωB97M-V": [-37.0, -30.3, -25.7], "spread": [6.6, 5.4, 4.5]}}, {"equation": "N–H* + MoCp₂H₂ → N–MoH(C₅H₅)₂* + H₂"}, {"equation": "[C₂H₃O₂]* + MoCp₂H₂ → H* + [C₂H₃O₂]MoH(C₅H₅)₂, where the inhibitor's group is in square brackets", "vibrations": "estimated", "over_its_transition_state_from_the_bound_molecule": {"log10_prefactor_per_second_at_250_C": 11.1, "arrhenius_activation_energy_eV_at_250_C": {"r²SCAN+rVV10": 3.13, "rev-vdW-DF2": 3.08, "optB88-vdW": 3.05, "HSE06-D3(BJ)": 3.12, "ωB97M-V": 3.16}, "log10_rate_constant_per_second": {"r²SCAN+rVV10": [-26.2, -19.1, -14.2], "rev-vdW-DF2": [-25.6, -18.6, -13.8], "optB88-vdW": [-25.2, -18.3, -13.6], "HSE06-D3(BJ)": [-26.1, -19.0, -14.2], "ωB97M-V": [-26.6, -19.4, -14.5], "spread": [1.4, 1.1, 0.9]}}, "log10_reverse_rate_constant_per_second": {"r²SCAN+rVV10": [-9.3, -5.2, -2.3], "rev-vdW-DF2": [-9.1, -5.0, -2.2], "optB88-vdW": [-9.5, -5.3, -2.4], "HSE06-D3(BJ)": [-8.3, -4.3, -1.6], "ωB97M-V": [-8.6, -4.6, -1.9], "spread": [1.2, 1.0, 0.8]}, "log10_chance_that_a_colliding_molecule_reacts_before_it_leaves": {"r²SCAN+rVV10": [-34.2, -28.8, -25.1], "rev-vdW-DF2": [-34.8, -29.3, -25.6], "optB88-vdW": [-31.2, -26.4, -23.1], "HSE06-D3(BJ)": [-33.6, -28.3, -24.7], "ωB97M-V": [-32.9, -27.8, -24.3], "spread": [3.6, 2.9, 2.5]}, "log10_rate_per_site_per_second_if_it_were_the_only_reaction": {"r²SCAN+rVV10": [-30.0, -24.6, -21.0], "rev-vdW-DF2": [-30.6, -25.2, -21.4], "optB88-vdW": [-26.9, -22.2, -18.9], "HSE06-D3(BJ)": [-29.4, -24.2, -20.6], "ωB97M-V": [-28.7, -23.6, -20.1], "spread": [3.7, 3.0, 2.5]}}, {"equation": "N–H* + MoCp₂H₂ → N–MoH(C₅H₅)₂* + H₂, at another place", "vibrations": "estimated", "over_its_transition_state_from_the_bound_molecule": {"log10_prefactor_per_second_at_250_C": 11.9, "log10_rate_constant_per_second": {"r²SCAN+rVV10": [-30.0, -22.0, -16.6], "rev-vdW-DF2": [-29.0, -21.2, -15.9], "optB88-vdW": [-28.1, -20.5, -15.3], "HSE06-D3(BJ)": [-31.7, -23.4, -17.7], "ωB97M-V": [-31.7, -23.4, -17.7], "spread": [3.6, 2.9, 2.4]}}, "log10_rate_per_site_per_second_if_it_were_the_only_reaction": {"r²SCAN+rVV10": [-33.8, -27.6, -23.3], "rev-vdW-DF2": [-34.1, -27.8, -23.5], "optB88-vdW": [-29.9, -24.4, -20.7], "HSE06-D3(BJ)": [-34.9, -28.5, -24.1], "ωB97M-V": [-33.8, -27.6, -23.3], "spread": [5.0, 4.1, 3.4]}}]}}, "run_times": ["annealing of the layer with the learned potential PET-MAD and D3(BJ), 2 runs (121 to 125 atoms): 413 to 1,062 s each on 16 vCPUs (AMD EPYC).", "search for the precursor's poses on the layer with the learned potential PET-MAD and D3(BJ), 2 runs (144 to 148 atoms): 945 to 1,162 s each on 16 vCPUs (AMD EPYC).", "search for the precursor's reaction in the layer with the learned potential PET-MAD and D3(BJ), 7 runs (144 to 148 atoms): 2,478 to 5,777 s each on 16 vCPUs (AMD EPYC, Intel Xeon).", "r²SCAN+rVV10 relaxation of a molecule in the DFT code, with the learned potential PET-MAD choosing the steps, 4 runs (2 to 23 atoms): 13 to 298 s each on 8 vCPUs (AMD EPYC).", "r²SCAN+rVV10 single point of a molecule in the DFT code, with a search for lower electronic states, 3 runs (2 to 23 atoms): 18 to 86 s each on 8 vCPUs (AMD EPYC).", "r²SCAN+rVV10 relaxation, with the learned potential PET-MAD choosing the steps, 36 runs (115 to 148 atoms): 20 to 488 s each on 16 vCPUs (AMD EPYC, Intel Xeon).", "anneals by molecular dynamics, and relaxations with a learned potential, and not DFT, 10 runs (144 to 148 atoms): 49 to 253 s each on one shared H100.", "r²SCAN+rVV10 single point, with a search for lower electronic states, 30 runs (115 to 148 atoms): 45 to 905 s each on 16 vCPUs (AMD EPYC, Intel Xeon).", "r²SCAN+rVV10 search for a saddle in the DFT code, with the learned potential PET-MAD choosing the steps, 14 runs (144 to 148 atoms): 141 to 1,997 s each on 16 vCPUs (AMD EPYC, Intel Xeon).", "search for a free molecule's chelates with the learned potential PET-MAD and D3(BJ), 4 runs (29 atoms): 112 to 265 s each on 8 vCPUs (AMD EPYC).", "r²SCAN+rVV10 relaxation of a molecule in the DFT code, with the learned potential PET-MAD choosing the steps, 8 runs (29 atoms): 56 to 1,256 s each on 16 vCPUs (AMD EPYC, Intel Xeon).", "r²SCAN+rVV10 single point of a molecule in the DFT code, with a search for lower electronic states, 5 runs (29 atoms): 60 to 151 s each on 16 vCPUs (AMD EPYC, Intel Xeon).", "rev-vdW-DF2 single point, with a search for lower electronic states, 7 runs (115 to 144 atoms): 28 to 92 s each on 16 vCPUs (AMD EPYC, Intel Xeon).", "optB88-vdW single point, with a search for lower electronic states, 7 runs (115 to 144 atoms): 39 to 127 s each on 16 vCPUs (AMD EPYC, Intel Xeon).", "HSE06-D3(BJ) single point, with a search for lower electronic states, 2 runs (121 to 125 atoms): 18 to 20 s each on one H200.", "rev-vdW-DF2 single point of a molecule in the DFT code, with a search for lower electronic states, 3 runs (2 to 23 atoms): 10 to 53 s each on 8 vCPUs (AMD EPYC, Intel Xeon).", "optB88-vdW single point of a molecule in the DFT code, with a search for lower electronic states, 3 runs (2 to 23 atoms): 10 to 25 s each on 8 vCPUs (AMD EPYC).", "HSE06-D3(BJ) single point of a molecule in the DFT code, with a search for lower electronic states (23 atoms): 8 s on one H200.", "HSE06-D3(BJ) single point of a molecule in the DFT code, with a search for lower electronic states, 2 runs (2 to 11 atoms): 9 to 21 s each on 8 vCPUs (AMD EPYC).", "rev-vdW-DF2 single point of a molecule in the DFT code, with a search for lower electronic states, 2 runs (29 atoms): 26 to 36 s each on 16 vCPUs (AMD EPYC, Intel Xeon).", "optB88-vdW single point of a molecule in the DFT code, with a search for lower electronic states, 2 runs (29 atoms): 66 to 80 s each on 16 vCPUs (Intel Xeon).", "HSE06-D3(BJ) single point of a molecule in the DFT code, with a search for lower electronic states, 2 runs (29 atoms): 49 to 132 s each on 16 vCPUs (AMD EPYC, Intel Xeon).", "rev-vdW-DF2 single points on 10 structures in the DFT code, with a search for lower electronic states, 2 runs (144 to 148 atoms): 386 to 1,128 s each on 16 vCPUs (AMD EPYC, Intel Xeon).", "optB88-vdW single points on 10 structures in the DFT code, with a search for lower electronic states, 2 runs (144 to 148 atoms): 465 to 471 s each on 16 vCPUs (AMD EPYC).", "HSE06-D3(BJ) single points on 10 structures in the DFT code, with a search for lower electronic states, 2 runs (144 to 148 atoms): 2,345 to 5,523 s each on 16 vCPUs (AMD EPYC, Intel Xeon).", "ωB97M-V single point, with a search for lower electronic states (121 atoms): 24 s on one H200.", "ωB97M-V single point of a molecule in the DFT code, with a search for lower electronic states (23 atoms): 16 s on one H200.", "ωB97M-V single point of a molecule in the DFT code, with a search for lower electronic states, 2 runs (2 to 11 atoms): 25 to 65 s each on 8 vCPUs (AMD EPYC).", "ωB97M-V single point of a molecule in the DFT code, with a search for lower electronic states, 2 runs (29 atoms): 340 to 377 s each on 16 vCPUs (AMD EPYC, Intel Xeon).", "ωB97M-V single points on 10 structures in the DFT code, with a search for lower electronic states (144 atoms): 8,120 s on 16 vCPUs (AMD EPYC).", "rev-vdW-DF2 single points on 13 structures in the DFT code, with a search for lower electronic states (144 atoms): 912 s on 16 vCPUs (AMD EPYC).", "optB88-vdW single points on 13 structures in the DFT code, with a search for lower electronic states (144 atoms): 592 s on 16 vCPUs (AMD EPYC).", "HSE06-D3(BJ) single points on 13 structures in the DFT code, with a search for lower electronic states (144 atoms): 6,384 s on 16 vCPUs (Intel Xeon).", "ωB97M-V single points on 13 structures in the DFT code, with a search for lower electronic states (144 atoms): 28,246 s on 16 vCPUs (Intel Xeon).", "HSE06-D3(BJ) single point, with a search for lower electronic states, 5 runs (115 to 144 atoms): 135 to 506 s each on 16 vCPUs (AMD EPYC, Intel Xeon).", "ωB97M-V single point, with a search for lower electronic states, 5 runs (115 to 144 atoms): 491 to 1,518 s each on 16 vCPUs (AMD EPYC, Intel Xeon)."]}